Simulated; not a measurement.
{"what": "The passage of one Li atom through monolayer 1T-TiS₂ with no defect.", "series": ["Metals through monolayer 1T-TiS₂ with no defect (the metal changes)", "Li through openings in monolayer 1T-TiS₂ (the opening changes)", "Li through sheets with no defect (the sheet changes)"], "method": "Plane-wave PAW DFT in our DFT code, with a smooth cutoff about 360 eV, Gaussian smearing of 0.05 eV, a dipole correction and a search for lower electronic states at each minimum and top. Structures, and every value that names no other method, are from r²SCAN+rVV10 on a shifted 2×2 k-mesh, at its own lattice constant. The values of HSE06+rVV10, rev-vdW-DF2, RPBE are single points at those structures, and not their own minima or saddles. HSE06's rVV10 has our DFT code's own fitted damping. RPBE has no dispersion. Each value under energies includes the change that r²SCAN+rVV10 gave on a shifted 4×4 k-mesh. The periodic cell is neutral, with one guest, and the sheet free-standing, with no substrate, metal film or field. Energies are static, with no zero-point or thermal terms, and with collinear spin and no spin–orbit coupling.", "search": "The learned potential PET-MAD-S 1.6 proposed the structures: it dropped the atom on up to ten spots of each face (or of one, where they're alike) and put it at 16 random places in the sheet, all within 2.3 Å of the cell's middle, and relaxed 14 ways through, of which 1 had its minima relaxed in DFT. The minima and tops given here were then relaxed in r²SCAN+rVV10, with every atom free and the cell fixed, the tops by a climbing elastic band. The atom was also dropped on any of the usual sites that those lacked in r²SCAN+rVV10 itself. The path is the lowest over all those hops, which may be joined through copies by symmetry. Hops that looked far lower than the highest weren't climbed. No path was tried on which the atom stays behind in place of one of the sheet's, so a lower route may exist. The landings and the path were chosen on the coarser k-mesh. In choosing the deepest minimum, one more within 0.15 eV of the lowest was also compared on the finer one.", "lab_check": "The barriers are unchecked, as we found no measured one for a metal's passage through a known opening. Against related measurements, mostly on supported sheets or bulk crystals, r²SCAN+rVV10 missed two of our marks. Taking a top under the free atom's energy plus 0.3 eV as passable, it gave 4 of 5 reported outcomes (3 of them inferred with DFT's help), but not the only one that was blocked, Au at bilayer silica. For K on graphene it gave a binding 46% (0.46 eV) stronger, and a height just over 7% lower, than those on graphite, against marks of 25% and 7%. It met our marks on 6 bond lengths in graphene's holes (1.2% off on average; 4 are EXAFS fits of N-doped carbon powders) and on adatoms' sites and magnetism (5 of 6 right, but not Co's site).", "known_errors": "The search can miss a lower path or minimum. A second one, with other random starts and twice the effort, moved 5 of 58 random cases' barriers by over 0.1 eV: one down by 0.4 eV (53%), and four up by 8 to 14%. Another learned potential led DFT to a barrier over 0.1 eV lower in 2 of 27 (by 4 to 5%), and to such a deeper minimum in 1 of 28 (by 7% of its binding). Cells about twice as large moved 10 barriers by 0.05 eV on average (1.5% of their mean, but 45% of the smallest), and their binding energies by up to 7%, though the cases that depend most on the k-mesh weren't among them. In 4 cases VASP, on the same structures, differed by up to 0.02 eV in the barrier (at most 8%) and up to 0.13 eV in the binding energy (29% of that one).", "definitions": "A minimum counts if the guest has pulled none of the sheet's atoms from its place, or else only where no other was found. A landing is the lowest such one that an atom dropped from that side relaxed into, which can lie within the sheet, or at which the proposed paths stopped at over 1.9 Å from the middle on that side, if the way from there has the same top. A barrier is the path's top over that landing, so it leaves out the energy to get away again afterwards. The binding energy is the free atom's and the empty sheet's, less that of the deepest minimum that counts, which needn't lie on the path. A height is over the sheet's middle plane, as that lies about the atom. The solid metal is bcc Li.", "empty_sheet": {"cell": "Ti16S32", "unstrained_lattice_constant_A": 3.411, "faces_are_alike": true, "widest_straight_channel_radius_to_the_nuclei_A": 1.14, "cell_moment_muB": {"r²SCAN+rVV10": 0.0, "HSE06+rVV10": 0.0, "rev-vdW-DF2": 0.0, "RPBE": 0.0}, "work_function_of_the_upper_face_eV": 5.98}, "free_atom_moment_muB": {"r²SCAN+rVV10": 1.0, "HSE06+rVV10": 1.0, "rev-vdW-DF2": 1.0, "RPBE": 1.0}, "energies": {"barrier_from_above_eV": {"r²SCAN+rVV10": 3.28, "HSE06+rVV10": 3.06, "rev-vdW-DF2": 3.05, "RPBE": 2.87}, "binding_energy_eV": {"r²SCAN+rVV10": 3.5, "HSE06+rVV10": 3.28, "rev-vdW-DF2": 3.4, "RPBE": 3.17}, "top_over_the_free_atom_eV": {"r²SCAN+rVV10": -0.22, "HSE06+rVV10": -0.21, "rev-vdW-DF2": -0.34, "RPBE": -0.3}, "deepest_minimum_over_the_solid_metal_eV": {"r²SCAN+rVV10": -1.88}, "top_over_the_solid_metal_eV": {"r²SCAN+rVV10": 1.4}}, "agreement": {"barrier_from_above": "The 4 functionals span 0.41 eV (12% of r²SCAN+rVV10's value), and agree on the sign.", "binding_energy": "The 4 functionals span 0.33 eV (9% of r²SCAN+rVV10's value), and agree on the sign.", "top_over_the_free_atom": "The 4 functionals span 0.13 eV (59% of r²SCAN+rVV10's value), and agree on the sign."}, "rates": {"about": "log₁₀ of the passages a second of an atom at the upper landing, by Arrhenius's law with an assumed, and not calculated, attempt frequency of 10¹³ per second. It leaves out getting away on the far side, and the atom's leaving by easier ways.", "at_100_C": {"r²SCAN+rVV10": -31.3, "HSE06+rVV10": -28.3, "rev-vdW-DF2": -28.2, "RPBE": -25.8, "spread_in_decades": 5.5}, "at_400_C": {"r²SCAN+rVV10": -11.6, "HSE06+rVV10": -9.9, "rev-vdW-DF2": -9.8, "RPBE": -8.5, "spread_in_decades": 3.1}}, "landing_from_above": {"height_A": 2.73, "nearest_neighbours_A": {"S": [2.37, 2.37, 2.37]}, "guest_hirshfeld_moment_muB": 0.0, "guest_bader_charge_e": 0.91, "largest_move_of_a_sheet_atom_A": 0.08, "cell_moment_muB": {"r²SCAN+rVV10": 0.0, "HSE06+rVV10": 0.0, "rev-vdW-DF2": 0.0, "RPBE": 0.0}, "work_function_of_the_upper_face_eV": 5.15}, "top_of_the_path": {"height_A": 0.0, "nearest_neighbours_A": {"S": [2.29, 2.29], "Ti": [2.38, 2.39, 2.93, 2.94]}, "guest_hirshfeld_moment_muB": 0.0, "guest_bader_charge_e": 0.85, "sheet_bonds_opened": ["S–Ti from 2.45 to 4.00 Å", "S–Ti from 2.45 to 4.00 Å"], "largest_move_of_a_sheet_atom_A": 0.96, "cell_moment_muB": {"r²SCAN+rVV10": 1.0, "HSE06+rVV10": 1.0, "rev-vdW-DF2": 0.9, "RPBE": 0.97}, "work_function_of_the_upper_face_eV": 5.69, "energy_of_bending_the_sheet_alone_eV": 2.39}, "path": {"about": "From above to below, in r²SCAN+rVV10, without the finer mesh. Energies count from the landing from above, and the images' include the smearing's entropy.", "steps": [{"minimum_eV": 0.0, "height_A": 2.73, "nearest_neighbours_A": {"S": [2.37, 2.37, 2.37]}}, {"hop": "climbed", "top_eV": 3.3, "images_height_A": [2.73, 2.38, 1.6, 0.89, 0.0, -0.9, -1.6, -2.38, -2.73], "images_eV": [0.0, 0.53, 1.78, 2.79, 3.35, 2.78, 1.78, 0.54, 0.0], "images_cell_moment_muB": [0, 0, 0, 0, 0, 0, 0, 0, 0]}, {"minimum_eV": 0.0, "height_A": -2.73, "nearest_neighbours_A": {"S": [2.37, 2.37, 2.37]}}]}, "structures": {"about": "Cartesian positions in Å, from r²SCAN+rVV10, of the guest and of 24 of the sheet's atoms about its way.", "cell": [[13.645, 0.0, 0.0], [-6.822, 11.817, 0.0], [0.0, 0.0, 17.0]], "empty": ["Ti -0.84 1.50 0.00", "S 0.86 0.50 1.41", "S -0.86 -0.50 -1.41", "S -0.86 3.44 1.41", "S -2.55 2.47 -1.41", "Ti 0.84 -1.50 0.00", "S 2.55 -2.47 1.41", "S 0.86 -3.44 -1.41", "Ti 2.54 1.45 0.00", "S 4.26 0.49 1.41", "S 2.56 -0.49 -1.41", "Ti 0.87 4.46 0.00", "S 2.56 3.45 1.41", "S 0.85 2.45 -1.41", "Ti 4.28 -1.45 0.00", "S 4.27 2.47 -1.41", "S -4.27 -2.47 1.41", "Ti -4.28 1.45 0.00", "S -2.56 0.49 1.41", "S -4.26 -0.49 -1.41", "Ti -0.87 -4.46 0.00", "Ti -2.54 -1.45 0.00", "S -0.85 -2.45 1.41", "S -2.56 -3.45 -1.41"], "landing_from_above": ["Li -0.86 -0.49 2.71", "Ti -0.85 1.51 -0.06", "S 0.86 0.50 1.41", "S -0.85 -0.50 -1.41", "S -0.86 3.44 1.40", "S -2.57 2.46 -1.41", "Ti 0.88 -1.50 -0.05", "S 2.55 -2.46 1.40", "S 0.85 -3.46 -1.41", "Ti 2.59 1.50 0.00", "S 4.26 0.49 1.42", "S 2.57 -0.49 -1.41", "Ti 0.85 4.45 0.00", "S 2.55 3.45 1.42", "S 0.87 2.46 -1.41", "Ti 4.27 -1.48 -0.01", "S 4.28 2.46 -1.40", "S -4.26 -2.46 1.40", "Ti -4.31 1.50 -0.01", "S -2.57 0.50 1.41", "S -4.27 -0.49 -1.41", "Ti -0.86 -4.48 0.00", "Ti -2.59 -1.49 -0.06", "S -0.86 -2.47 1.41", "S -2.55 -3.46 -1.41"], "top_of_the_path": ["Li 0.00 0.00 0.00", "Ti -0.92 2.06 0.78", "S 0.82 0.87 1.95", "S -0.82 -0.87 -1.95", "S -0.91 3.94 1.88", "S -2.38 2.52 -1.10", "Ti 0.91 -2.06 -0.78", "S 2.38 -2.52 1.10", "S 0.91 -3.95 -1.88", "Ti 2.44 1.56 0.48", "S 4.29 0.40 1.50", "S 2.44 -0.31 -1.30", "Ti 0.91 4.66 0.16", "S 2.62 3.64 1.64", "S 0.69 2.43 -0.93", "Ti 4.20 -1.44 -0.04", "S 4.16 2.42 -1.24", "S -4.16 -2.42 1.24", "Ti -4.20 1.45 0.04", "S -2.44 0.31 1.30", "S -4.29 -0.40 -1.50", "Ti -0.91 -4.66 -0.16", "Ti -2.44 -1.56 -0.48", "S -0.69 -2.43 0.93", "S -2.62 -3.64 -1.64"]}, "run_times": ["relaxation with r²SCAN+rVV10 in our DFT code (3 atoms): 6 s on 8 vCPUs (AMD EPYC).", "starting structures, relaxed by the learned potential PET-MAD-S 1.6 (48 atoms): 31 s on 4 vCPUs (AMD EPYC).", "r²SCAN+rVV10 relaxations in our DFT code, with searches for lower electronic states, 6 runs (48 to 49 atoms): 81 to 260 s each on 16 vCPUs (AMD EPYC).", "a search for resting places and paths, by the learned potential PET-MAD-S 1.6 (49 atoms): 568 s on 8 vCPUs (AMD EPYC).", "r²SCAN+rVV10 climbing elastic band in our DFT code, with a search for lower electronic states at its top (49 atoms): 500 s on 16 vCPUs (AMD EPYC).", "single points in our DFT code, with searches for lower electronic states, by r²SCAN+rVV10, rev-vdW-DF2, RPBE, 5 runs (1 to 49 atoms): 30 to 652 s each on 16 vCPUs (AMD EPYC, Intel Xeon 6975P-C).", "HSE06+rVV10 single point in our DFT code, started from r²SCAN+rVV10's, with searches for lower electronic states, 4 runs (1 to 49 atoms): 14 to 46 s each on one H200.", "single points in our DFT code, with searches for lower electronic states, by r²SCAN+rVV10 (48 atoms): 98 s on 16 vCPUs (AMD EPYC).", "r²SCAN+rVV10 relaxation of the solid metal in our DFT code (1 atoms): 14 s on 8 vCPUs (AMD EPYC)."]}